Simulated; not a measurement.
{"formula": "AgCuCdSnSe4", "space_group": "I-4", "property": "point defect", "of": {"defect": "Sr on Ag's site"}, "method": {"name": "HSE06 supercell at one k-point, with the atoms held where r²SCAN+rVV10 left them after a search in PBEsol, and corrected for its size", "program": "VASP 6.6.1, with our DFT code for the band gap and the permittivities, and pydefect 0.10.1 for the correction", "known_error": "Twenty donors' levels were 0.13 eV from measured ones on average, but the eight deeper than 0.1 eV were 0.3 off and the worst 1.2; those tests had no host whose gap r²SCAN closes."}, "notes": ["Charges from +1 to −1 were calculated, in a supercell of 48 atoms whose images lie 11.0 Å apart. There, at one mean-value k-point, away from Γ, VASP relaxed ten defect structures with PBEsol, and then, with r²SCAN+rVV10, the best at each charge that the defect held. A relaxation stops, often at its first step in the second functional, once it is predicted to gain under 4 meV more in the first or 8 meV in the second, and that gain is counted. One that runs out of steps may have up to 50 meV left. The size correction (after Kumagai and Oba) uses a static permittivity of 12.7 to 14.7 by axis, from our DFT code's perturbation theory with r²SCAN. That functional gives this crystal next to no gap, so the permittivity is a rough one, from a coarse k-mesh that avoids the points of high symmetry.", "A shallow level's depth isn't the hybrid's own, since the model takes its mass and permittivity from the study in r²SCAN.", "The values leave out spin–orbit coupling.", "The remaining notes are on the crystal's structure and ground state.", "r²SCAN+rVV10 puts Cu's and Ag's filled d levels too high, so such a compound's gap is typically 0.6 to 1.1 eV too narrow, and can close."], "caution": "Some of these results are doubtful; see the notes after them.", "structure": {"cell": {"a": 5.824, "c": 12.162}, "sites": [["Ag", "2a", 0, 0, 0], ["Cu", "2c", 0, 0.5, 0.25], ["Cd", "2b", 0, 0, 0.5], ["Sn", "2d", 0, 0.5, 0.75], ["Se", "8g", 0.2362, 0.2599, 0.1341]], "relaxed_in": "r²SCAN+rVV10", "starting_structure": "a calculated one from the Open Quantum Materials Database"}, "values": {"host_band_gap_eV": 0.61, "stable_charges": [1, 0], "transition_levels": [{"charges": "+1/0", "above_valence_band_eV": 0.61, "below_conduction_band_eV": 0.0, "kind": "shallow donor"}]}, "ground_state": {"method": "r²SCAN+rVV10", "program": "our DFT code", "energy_above_hull_meV_per_atom": 24, "magnetic_order": "none"}, "notes_on_the_results": {"notes": ["VASP then ran HSE06 on two of the defect's structures and on the perfect cell, with the atoms held. Those are the states that were stable in r²SCAN or might become so, and the hybrid hasn't tested any other charge. The valence-band top is the perfect cell's highest level, moved by r²SCAN's step from its k-point to the true top, and the gap of 0.6 eV is HSE06's by our DFT code.", "As the Fermi level rises through the gap, the defect's charge goes from +1 to 0. (+1/0) is shallow: no deeper state of its electron was found, and a hydrogen-like model with a calculated band mass of 0.071 free-electron masses binds it by under 0.01 eV. No negative state was found to be stable in the gap.", "Counting from the valence-band top, the study from r²SCAN+rVV10's energies, in the same gap, has (+1/0) shallow, under 0.01 eV from the conduction-band bottom by a hydrogen-like model.", "At a charge of +1, it has 4 Se at 2.88 Å, where Ag had 4 Se at 2.62 Å.", "With so narrow a gap in r²SCAN the bands are far from parabolic, so the band mass is rough, and so is a shallow level's depth. Only the nearest neighbours are listed, so longer bonds may be left out.", "In r²SCAN+rVV10 the crystal's bands meet or nearly do, so its step to the valence-band top is rough."]}, "run_times": {"this_property": ["Our DFT code, r²SCAN single point, 2 runs (8 atoms): 13 s (4×4×4 k-mesh) and 39 s (432 k-points) on 4 vCPUs (AMD EPYC).", "Our DFT code, r²SCAN single point with band energies, 2 runs (8 atoms, 245 k-points): 19 s (bands at 150 k-points) and 34 s (bands at 542 k-points) on 16 vCPUs (AMD EPYC).", "Our DFT code, r²SCAN single point with band energies, 2 runs (8 atoms): 13 s (5×5×5 k-mesh, bands at 4 k-points) and 25 s (245 k-points, bands at 3 k-points) on 4 vCPUs (AMD EPYC).", "Our DFT code, HSE06 single point, 2 runs (8 atoms, 75 k-points): 51 to 62 s each on 16 vCPUs (AMD EPYC).", "Our DFT code, HSE06 single point with band energies (8 atoms, 75 k-points, bands at 3 k-points): 1.8 min on 16 vCPUs (AMD EPYC).", "Our DFT code, r²SCAN DFPT permittivity and Born charges with their ground state (8 atoms, 4×4×4 k-mesh): 3.4 min on 16 vCPUs (AMD EPYC).", "Our DFT code, r²SCAN DFPT Γ-point phonons with their ground state (8 atoms, 4×4×4 k-mesh): 12 min on 16 vCPUs (AMD EPYC).", "pydefect, finite-size charge corrections, 10 runs: 2 to 3 s each on 4 vCPUs (AMD EPYC), summing to 25 s.", "Its runs, timed or not, include those on the perfect crystal, and the semilocal search for the defect's structures."]}}